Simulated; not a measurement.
{"formula": "Li2PdTeO6", "space_group": "Pnn2", "property": "orbital make-up of the electronic states", "method": {"name": "r²SCAN, with Löwdin's projections of the states", "program": "our DFT code", "known_error": "In our tests on 61 crystals, our DFT code and VASP agreed within 0.05 eV on a centre and 1 point on a share nine times in ten, but another choice of orbitals often changes a share by 10 to 60% of itself, and typically moves a centre by 0.1 eV, or by 0.3 for an early metal's d and 0.7 for a metal's p."}, "notes": ["Our DFT code projects the states on free atoms' orbitals, made orthogonal by Löwdin's method, and our own script averages over energy, so counts and shares are approximate.", "A shell's centre is the mean energy of the middle 80% of its filled states, over all its element's atoms, and its marks are the means around their 10% and 90% points. Its count includes its share of the bonds, so a formally empty shell has one too.", "What a shell has below the lowest energy that is counted, as in the 2s bands of N, O and F, is left out, so its count can be short.", "Energies are from the valence-band top, and states are counted down to −12 eV, or −17 for Te 5s. A shell may have gaps between its marks, so its centre is a mean and needn't be a level. Weight in a distant band can pull a mark far out, and the centre too.", "The shares of the highest filled and the lowest empty state are means over any states that are degenerate with them. Those within 0.3 eV can differ, since a flatter band nearby can outweigh that state.", "The rest of the states lies in shells that aren't named, such as most elements' outer s, or in no orbital, as between the atoms. Most metals' empty p shells aren't projected on, so their neighbours' counts and shares take in part of that weight.", "These states are calculated without spin–orbit coupling, which would split Te 5p.", "The remaining notes are on the crystal's structure and ground state.", "In our tests on compounds of Rh, Ir, Pd, Pt or Au with oxygen or a halogen, the gap in r²SCAN was typically 30 to 50% narrower than HSE06's, which may itself be too wide."], "values": {"filled_shells": {"Pd 4d": {"electrons_per_atom": 7.8, "centre_eV": -3.71, "lower_mark_eV": -6.4, "upper_mark_eV": -0.7}, "Te 5s": {"electrons_per_atom": 0.7, "centre_eV": -9.85, "lower_mark_eV": -10.0, "upper_mark_eV": -6.8}, "Te 5p": {"electrons_per_atom": 1.3, "centre_eV": -5.71, "lower_mark_eV": -6.8, "upper_mark_eV": -2.8}, "O 2p": {"electrons_per_atom": 5.0, "centre_eV": -2.93, "lower_mark_eV": -6.2, "upper_mark_eV": -0.8}}, "shares_within_0.3_eV_of_the_valence_band_top_percent": {"O 2p": 79, "Pd 4d": 19, "the rest": 2}, "shares_within_0.3_eV_of_the_conduction_band_bottom_percent": {"O 2p": 48, "Pd 4d": 41, "Te 5p": 2, "Te 5s": 2, "the rest": 8}, "shares_of_the_highest_filled_state_percent": {"O 2p": 75, "Pd 4d": 23, "the rest": 1}, "shares_of_the_lowest_empty_state_percent": {"O 2p": 49, "Pd 4d": 38, "Te 5s": 4, "Te 5p": 1, "the rest": 8}}, "structure": {"cell": {"a": 4.824, "b": 5.139, "c": 8.337}, "sites": [["Li", "2a", 0, 0, 0], ["Li", "2b", 0, 0.5, 0.3966], ["Pd", "2a", 0, 0, 0.6033], ["Te", "2b", 0, 0.5, 0.7891], ["O", "4c", 0.2055, 0.334, 0.6148], ["O", "4c", 0.2102, 0.821, 0.7768], ["O", "4c", 0.2453, 0.3333, 0.9403]], "relaxed_in": "r²SCAN", "starting_structure": "a calculated one from the Open Quantum Materials Database"}, "ground_state": {"method": "r²SCAN", "program": "our DFT code", "energy_above_hull_meV_per_atom": 5, "magnetic_order": "none"}, "notes_on_the_results": {"notes": ["The remaining notes are on the crystal's structure and ground state.", "The crystal lies 5 meV per atom above another structure of this formula, one from our own calculations in space group R3."]}, "run_times": {"this_property": ["Our DFT code, r²SCAN single point with density of states (20 atoms, 75 k-points, 924-point k-mesh for the density of states): 86 s on 16 vCPUs (Intel Xeon)."]}}